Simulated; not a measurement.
{"formula": "LiNbO3", "space_group": "R3c", "property": "point defect", "of": {"defect": "Fe on Nb's site"}, "method": {"name": "DD-RSH-CAM supercell at one k-point, with the atoms relaxed from where r²SCAN left them after a search in PBEsol, and corrected for its size, with r²SCAN's changes of energy in a larger supercell of 190 atoms", "program": "VASP 6.6.1, with our DFT code for the band gap and the permittivities, and pydefect 0.10.1 for the correction", "known_error": "Only four levels of V to Ni in semiconductors were checked, which were 0.5 eV from measured ones on average and up to 1.2; those tests had no larger supercell and no relaxation in the hybrid. This method failed a later check on 3d metals on a host atom's site, though it would have passed without the cases in Ge. It missed 4 of 13 measured levels, and we allowed at most a fifth. With each missed one put at a band edge, it was off by 27% of the gap on average, and a guess of mid-gap by 28%. That leaves out 32 more, which it hadn't settled or hadn't been run for. Of the 8 in hosts other than Ge it missed 1, and was off by 19%, against that guess's 23%."}, "notes": ["Charges from +3 to −4 were calculated, in a supercell of 80 atoms whose images lie 10.3 Å apart. There, at one mean-value k-point, away from Γ, VASP relaxed 58 defect structures with PBEsol, and then, with r²SCAN, the best at each charge that the defect held. A relaxation stops, often at its first step in the second functional, once it is predicted to gain under 4 meV more in the first or 8 meV in the second, and that gain is counted. One that runs out of steps may have up to 50 meV left. The size correction (after Kumagai and Oba) uses a static permittivity of 24 to 39 by axis.", "The remaining notes are on the crystal's structure and ground state.", "In a wide-gap oxide of Ti, V, Nb, Ta, Mo or W, the gap in r²SCAN is typically 0 to 15% below the measured edge of absorption, by our tests."], "caution": "Some of these results are doubtful; see the notes after them.", "values": {"stable_charges": null, "transition_levels": null}, "structure": {"cell": {"a": 5.137, "c": 13.885}, "sites": [["Li", "6a", 0, 0, 0], ["Nb", "6a", 0, 0, 0.2178], ["O", "18b", 0.0448, 0.3436, 0.2808]], "relaxed_in": "r²SCAN", "starting_structure": "a measured one from the Crystallography Open Database"}, "ground_state": {"method": "r²SCAN", "program": "our DFT code", "energy_above_hull_meV_per_atom": 0, "magnetic_order": "none"}, "notes_on_the_results": {"notes": ["VASP then relaxed the perfect cell and eight of the defect's structures in DD-RSH-CAM, on the same lattice. The perfect cell's atoms moved by up to 0.04 Å, which gained 0.47 eV, and the defect's structures were given the same moves beforehand. The valence-band top is the perfect cell's highest level, moved by r²SCAN's step from its k-point to the true top. The gap of 6.21 eV is DD-RSH-CAM's by our DFT code on r²SCAN's structure, plus the 0.15 eV by which relaxing widened it at the cell's k-point. DD-RSH-CAM's share of exact exchange falls from 100% at short range to 20% at long range, which is the inverse of the crystal's electronic permittivity, and is half way between at 0.3 Å. Where a band edge is made of d levels whose shell isn't full, DD-RSH-CAM's gap can be far too wide: by 1 to 3 eV in the monoxides from MnO to NiO (Liu et al., 2020, J. Phys.: Condens. Matter 32, 015502). In our tests it is 0.7 eV too wide in TiO₂, whose shell is empty, and in LiCoO₂, whose cobalt has no moment, it is 6.5 eV where HSE06 gives 4.2.", "With r²SCAN, VASP also relaxed the states that are stable or nearly so in a larger supercell, of 190 atoms whose images lie 13.7 Å apart, and corrected them likewise. That changed their energies by +0.13 eV at +3, 0.00 eV at +2, 0.00 eV at +1, −0.01 eV at 0, +0.05 eV at −1, 0.00 eV at −2, +0.07 eV at −3 and +0.28 eV at −4. DD-RSH-CAM wasn't run in that cell, and its energies at those charges are given the same changes.", "Its levels in DD-RSH-CAM aren't settled, since not every run finished soundly.", "Counting from the valence-band top, the study from r²SCAN's energies, in HSE06's gap of 5.0 eV, has (+3/0) at 1.22 eV; (0/−2) at 2.23 eV; (−2/−3) at 4.20 eV. That puts (+3/0) 3.81 eV, (0/−2) 2.80 eV and (−2/−3) 0.83 eV below HSE06's conduction-band bottom.", "These further numbers aren't settled. By DD-RSH-CAM's own states, at +2, −1, −2, −3 and −4, (+2/−1) lies 1.32 eV above the valence-band top, (−1/−2) lies 2.30 eV above the valence-band top, (−2/−3) lies 1.20 eV below the conduction-band bottom and (−3/−4) lies 0.69 eV below the conduction-band bottom.", "The functionals r²SCAN and HSE06 agree that this defect can turn positive (a donor level) or negative (an acceptor level), but not on its charges: in r²SCAN it is stable at a charge of +3, 0, −2 and −3; in HSE06 at +3, 0, −2, −3 and −4. A level counts here however deep it is, and needn't dope the crystal. Further charges may be stable in each. The defect has no settled list of charges in DD-RSH-CAM. Of the levels that can be compared, (0/−2) differs most: r²SCAN and HSE06 put it 44% and 30% of the way up their gaps, and differ by 14% of the gap. Levels that aren't settled in DD-RSH-CAM are left out of this comparison, and the functionals may differ more on those. These results aren't independent: each hybrid starts from r²SCAN's structures and spins and tries no other charge, and r²SCAN takes HSE06's band edges."]}, "run_times": {"this_property": ["Our DFT code, r²SCAN DFPT permittivity and Born charges with their ground state (10 atoms, 108 k-points, further k-points of its own for the field's response): 11 s on 4 vCPUs (Intel Xeon).", "Our DFT code, RPA@r²SCAN dielectric matrix at one q-point with its ground state (10 atoms, 4 k-points, 950 empty bands, 150 eV screening cutoff): 3 s on 16 vCPUs (AMD EPYC).", "Our DFT code, DD-RSH-CAM single point (10 atoms, 4×4×4 k-mesh): 25 s on 16 vCPUs (AMD EPYC).", "Our DFT code, DD-RSH-CAM's screened stand-in single point with band energies (10 atoms, 4×4×4 k-mesh, bands at 5 k-points): 25 s on 16 vCPUs (AMD EPYC).", "Our DFT code, r²SCAN single point (10 atoms, 108 k-points): 6 s on 4 vCPUs (AMD EPYC).", "Our DFT code, HSE06 single point with band energies (10 atoms, 4×4×4 k-mesh, bands at 5 k-points): 23 s on 16 vCPUs (AMD EPYC).", "Our DFT code, r²SCAN single point with band energies (10 atoms, 6×6×6 k-mesh, bands at 4 k-points): 8 s on 4 vCPUs (AMD EPYC).", "Our DFT code, r²SCAN DFPT Γ-point phonons, permittivity and Born charges with their ground state (10 atoms, 108 k-points, further k-points of its own for the field's response): 26 s on 4 vCPUs (AMD EPYC 9R45).", "pydefect, finite-size charge corrections, 75 runs: 2 to 4 s each on 4 vCPUs, summing to 3.0 min.", "Its runs, timed or not, include those on the perfect crystal, and the semilocal search for the defect's structures."]}}